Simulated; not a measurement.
{"formula": "FeSn", "space_group": "P6/mmm", "property": "vacancy", "of": {"defect": "Fe vacancy", "charge": 0}, "method": {"name": "r²SCAN supercell, relaxed in a fixed cell", "program": "dft", "known_error": "In 25 pure metals the vacancy's energy was 0.3 eV from the measured one on average and up to 1.1 eV off; no alloy or metallic compound was checked, and of magnetic compounds only two oxides, whose O vacancies were 0.3 and 0.9 eV too high."}, "notes": ["It is in a ferromagnetic supercell of 48 atoms that repeats every 10.5 Å.", "The values leave out spin–orbit coupling.", "The remaining notes are on the crystal's structure and ground state.", "r²SCAN puts the magnetic metals Cr, Fe and Co too low in energy beside many of their compounds, so one that has been made can seem unstable, most of all where that element is among its competing phases. r²SCAN puts grey tin, the reference for Sn, about 0.1 eV per atom too far below white tin, the metal (against the real difference in Mehl et al., arXiv:2010.07168). So a metal's formation energy can be about 0.1 eV too high for each Sn atom, as our fit to measured intermetallics also finds, with a wide scatter. That changes its energy above the hull only where elemental Sn is a competing phase.", "r²SCAN can give a metal moments that are too large, or that the real one lacks, and can choose the wrong order."], "caution": "Some of these results are doubtful; see the notes after them.", "values": {"formation_energy_with_its_atom_put_in_its_element_eV": 0.57, "the_same_with_no_atom_moved_eV": 0.8, "element_as": "ferromagnetic bcc Fe (space group Im-3m)", "change_of_net_moment_muB": -2.5}, "structure": {"cell": {"a": 5.31, "c": 4.515}, "sites": [["Fe", "3f", 0.5, 0, 0], ["Sn", "1a", 0, 0, 0], ["Sn", "2d", "1/3", "2/3", 0.5]], "relaxed_in": "r²SCAN", "starting_structure": "a measured one from the Crystallography Open Database"}, "ground_state": {"method": "r²SCAN", "program": "dft", "energy_above_hull_meV_per_atom": 69, "magnetic_order": "ferromagnetic"}, "notes_on_the_results": {"notes": ["Relaxing moves the nearest atoms: 4 Fe by 0.08 Å outwards; 6 Sn by 0.10 Å inwards on average.", "A learned potential (PET-OMat) gave DFT its first guess, and found no other low minimum by pushing the atoms around this vacancy.", "The crystal lies above a mixture that has elemental Fe, so Fe's chemical potential in it may be above the element's, which would raise the energy by as much."]}, "run_times": {"this_property": ["The learned potential PET-OMat, relaxations of a supercell with a vacancy (47 atoms, 1 defect position): 21 s on 16 vCPUs (AMD EPYC).", "r²SCAN relaxation in a fixed cell, 2 runs (3×3×3 k-mesh, spin-polarised, 4 steps): 75 s (48 atoms) and 81 s (47 atoms) on 16 vCPUs (AMD EPYC).", "r²SCAN single point, 2 runs (6 atoms, spin-polarised): 11 s (216 k-points) and 33 s (1,536 k-points) on 4 vCPUs (AMD EPYC).", "r²SCAN single point, 2 runs (47 atoms, spin-polarised): 55 s (3×3×3 k-mesh) and 4.1 min (192 k-points) on 16 vCPUs (AMD EPYC).", "Together these used 2.2 vCPU-hours.", "Its runs, timed or not, include those on the perfect crystal, but not any shared ones behind its element's energy."]}}